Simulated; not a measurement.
{"material": "amorphous Sb₄₉Te₅₁", "family": "selector and phase-change alloys", "design": {"base": "Te", "second": "Sb", "second_percent": 49, "third": null, "third_percent": 0, "fourth": null, "fourth_percent": 0}, "nominal_atomic_percent": {"Sb": 49.0, "Te": 51.0}, "method": "One cell of this glass, which learned potentials quenched from the melt and DFT then relaxed. One cell's values scatter about the glass's. The melts were cooled under a load, which was chosen to bring six trial glasses near their measured densities. So fast a quench leaves more disorder than a real glass has, and the composition may really crystallise or unmix. VASP then calculated the cells in r²SCAN+rVV10 at one k-point, without spin. A cell counts as relaxed if no force is over 0.15 eV/Å. A learned potential proposes how the ions follow a strain or a field, and directions in which it slides are pinned. That can leave one cell's modulus a fifth too high. The moduli are Voigt's averages, an upper bound. Neighbours are counted within 0.4 Å of the sum of their covalent radii but not across four-membered rings, and their means are over the atoms. The mean bond length averages each kind of bond's median. The formation energy is from the elements' crystals and molecules, whose runs had their own cutoff and k-meshes, with no correction. The electrons' responses are plain r²SCAN's. The spectrum is of independent electrons on a finer mesh, with the empty bands raised by HSE06's shift. Tauc's line is fitted where α is 100,000 to 400,000 per cm. The index is at 1550 nm, from that spectrum alone. The index leaves out the defects' absorption, below the Tauc gap or under 0.25 eV in r²SCAN. A nearly gapless cell's index can be a fifth from the others'.", "check_against_measurements": {"summary": "Against measurements on chalcogenide films and glasses, this method's mean error, and its root-mean-square error in a change, were: density 3% low and 4% (32 cases, and 1 with no value); Young's modulus 14% low and 20% (32 cases); index 7% high and 11% (18 cases); dielectric constant κ 4% high and 24% (8 cases, and 2 with no value); Tauc gap 22% low and 29% (27 cases). Over amorphous materials of all sorts, they were 1% high and 2% for 50 bond lengths, and 1% high and 13% for 53 coordination numbers. Between like materials the Tauc gap did no better than predicting no change. There were too few cases to judge dielectric constant κ. No formation energy or thermal conductivity was compared.", "properties": {"density": {"bar": "met", "least_change_taken_as_resolved": "10%"}, "Young's modulus": {"bar": "missed, with an error in a change of 20%, against a bar of 13% and 44% for predicting no change", "least_change_taken_as_resolved": "22%"}, "refractive index": {"bar": "missed, with an error in a change of 11%, against a bar of 3.5% and 22% for predicting no change", "least_change_taken_as_resolved": "13%"}, "mean bond length": {"bar": "missed, with an error in a change of 2.7% among films, against a bar of 2% and 22% for predicting no change", "least_change_taken_as_resolved": "4%"}, "mean coordination number": {"bar": "missed, with an error in a change of 13% (15% among films), against a bar of 10% and 69% for predicting no change", "least_change_taken_as_resolved": "17%"}}, "failed": {"Tauc gap, between like materials": "an error in a change of 29%, against a bar of 9% and 24% for predicting no change"}}, "atoms_in_the_cell": {"Sb": 50, "Te": 52}, "density_g_per_cm3": 5.851, "youngs_modulus_gpa": 20.37, "mean_coordination": 2.647, "mean_bond_length_angstrom": 2.893, "formation_energy_ev_per_atom": 0.027, "refractive_index": 4.856, "tauc_gap_ev": 0.624, "bulk_modulus_gpa": 17.462, "shear_modulus_gpa": 7.801, "hse06_gap_between_levels_at_gamma_ev": 0.68, "failures": ["It gave no response to a field. Its ε∞ was very uneven or far too large, as a level in the gap can make it, and is left out."], "structure_from_the_learned_potential": {"cubic_cell_side_angstrom": 15.105, "positions_angstrom": {"Sb": [[11.51, 8.514, 1.678], [10.659, 1.885, 13.016], [13.094, 8.593, 8.72], [11.24, 10.471, 13.27], [13.768, 15.048, 4.544], [7.638, 11.907, 10.205], [4.523, 7.147, 7.24], [6.554, 10.233, 1.965], [11.662, 1.827, 7.034], [14.981, 14.296, 14.908], [2.687, 1.347, 13.477], [3.258, 13.287, 1.295], [13.884, 4.434, 9.13], [0.212, 13.871, 10.27], [8.516, 2.846, 4.278], [12.346, 13.035, 7.921], [6.26, 1.471, 12.5], [8.252, 0.641, 1.664], [5.545, 3.939, 13.882], [10.784, 5.882, 6.089], [4.212, 9.221, 10.878], [14.818, 5.776, 3.136], [2.198, 3.92, 7.231], [3.847, 4.234, 2.888], [1.895, 8.425, 7.039], [1.075, 13.259, 4.543], [3.558, 5.404, 9.385], [9.964, 13.455, 1.198], [11.537, 14.445, 14.103], [7.751, 6.933, 3.759], [14.535, 10.885, 5.05], [14.859, 6.873, 14.609], [5.098, 13.6, 5.139], [6.213, 14.119, 0.38], [6.921, 12.933, 2.969], [7.645, 6.713, 10.098], [0.583, 10.604, 13.559], [9.279, 13.884, 5.333], [4.14, 6.395, 0.987], [8.042, 2.66, 10.552], [4.285, 1.911, 6.744], [8.087, 12.111, 14.546], [3.04, 8.431, 2.814], [10.165, 9.932, 6.093], [2.921, 11.082, 7.758], [14.09, 0.165, 7.367], [13.221, 3.009, 14.086], [4.019, 13.964, 10.03], [3.248, 11.305, 4.895], [11.712, 6.412, 12.387]], "Te": [[13.49, 4.064, 6.055], [8.755, 4.962, 12.099], [12.888, 8.19, 5.878], [5.74, 7.194, 12.129], [10.277, 5.451, 3.297], [8.893, 13.527, 12.205], [9.963, 14.581, 8.042], [5.507, 8.981, 4.374], [2.809, 4.149, 13.006], [8.594, 7.59, 6.804], [11.466, 6.353, 9.326], [14.932, 8.409, 2.029], [2.154, 8.272, 13.566], [9.224, 9.085, 11.114], [14.246, 5.02, 12.031], [10.69, 10.426, 9.107], [0.071, 0.904, 12.394], [0.919, 7.274, 9.401], [12.1, 12.275, 4.656], [5.795, 9.392, 8.505], [9.737, 8.404, 14.473], [13.353, 8.865, 12.228], [5.916, 4.599, 4.811], [0.236, 2.479, 4.634], [11.02, 1.239, 4.035], [6.23, 4.177, 8.866], [12.006, 2.467, 9.864], [12.43, 11.061, 0.714], [1.647, 0.914, 1.148], [12.066, 5.335, 0.15], [3.99, 1.624, 10.73], [6.608, 14.371, 9.1], [9.135, 3.629, 6.948], [12.655, 13.344, 10.807], [3.582, 0.827, 4.176], [2.815, 14.677, 7.546], [2.561, 12.971, 13.687], [15.058, 11.322, 7.811], [12.886, 0.738, 1.087], [0.609, 12.215, 1.979], [9.399, 9.543, 3.261], [8.89, 2.766, 15.045], [1.033, 4.67, 0.85], [2.065, 6.187, 4.655], [1.25, 11.23, 10.902], [7.25, 0.723, 5.805], [5.085, 2.354, 1.062], [4.057, 10.466, 0.711], [5.526, 11.458, 12.046], [7.71, 11.617, 6.275], [6.945, 6.781, 1.004], [0.943, 2.476, 9.245]]}}, "structure_relaxed_by_dft": {"cubic_cell_side_angstrom": 15.342, "positions_angstrom": {"Sb": [[11.605, 8.617, 1.777], [10.907, 1.904, 13.204], [13.023, 8.556, 8.983], [11.453, 10.558, 13.634], [13.68, 15.13, 4.439], [7.84, 12.373, 10.34], [4.629, 7.3, 7.244], [6.713, 10.489, 1.988], [11.872, 1.837, 7.187], [15.17, 14.611, 15.125], [2.872, 1.436, 13.853], [3.267, 13.435, 1.346], [14.084, 4.505, 9.187], [0.085, 14.25, 10.487], [8.533, 2.944, 4.461], [12.481, 13.146, 8.137], [6.322, 1.627, 12.518], [8.392, 0.817, 1.618], [5.565, 4.14, 13.86], [10.951, 5.994, 6.314], [4.228, 9.457, 11.17], [0.011, 5.847, 3.301], [2.197, 3.942, 7.202], [3.958, 4.336, 2.718], [1.919, 8.316, 7.384], [0.892, 13.387, 4.667], [3.757, 5.39, 9.252], [10.069, 13.831, 1.207], [11.74, 14.732, 14.399], [7.898, 7.056, 3.826], [14.721, 11.008, 5.185], [15.161, 6.926, 14.864], [5.024, 13.688, 5.199], [6.296, 14.427, 0.51], [6.979, 13.159, 3.052], [7.722, 7.044, 10.383], [0.655, 11.013, 13.778], [9.438, 14.125, 5.473], [4.503, 6.509, 0.877], [8.292, 2.78, 10.691], [4.169, 1.743, 6.855], [8.181, 12.479, 14.772], [3.268, 8.587, 2.577], [10.196, 10.053, 6.176], [2.798, 11.061, 7.729], [14.18, 0.047, 7.263], [13.511, 3.059, 14.196], [4.145, 14.279, 10.205], [3.102, 11.414, 4.859], [11.859, 6.501, 12.635]], "Te": [[13.642, 3.95, 6.041], [8.782, 5.094, 12.306], [12.939, 8.144, 6.138], [5.758, 7.426, 12.423], [10.349, 5.523, 3.506], [9.079, 13.888, 12.484], [10.117, 14.754, 8.207], [5.51, 9.206, 4.316], [2.777, 4.24, 13.197], [8.683, 7.63, 6.903], [11.341, 6.403, 9.611], [15.122, 8.377, 2.037], [2.196, 8.707, 13.859], [9.26, 9.311, 11.387], [14.341, 5.088, 12.113], [10.862, 10.477, 9.361], [0.161, 0.923, 12.632], [1.753, 7.302, 10.08], [12.223, 12.271, 4.838], [5.829, 9.395, 8.763], [9.916, 8.5, 14.8], [13.551, 8.892, 12.626], [6.091, 4.678, 4.728], [0.02, 2.27, 4.582], [11.097, 1.192, 4.105], [6.732, 4.104, 8.707], [12.287, 2.519, 9.984], [12.603, 11.119, 0.84], [1.68, 0.937, 1.094], [12.517, 5.396, 0.153], [4.035, 1.712, 10.857], [6.673, 14.668, 9.119], [9.192, 3.514, 7.242], [12.794, 13.57, 11.001], [3.612, 0.686, 4.243], [2.649, 14.888, 7.835], [2.614, 13.218, 13.939], [15.233, 11.389, 7.984], [13.136, 0.884, 1.045], [0.626, 12.451, 2.011], [9.53, 9.767, 3.366], [9.197, 2.854, 15.237], [1.197, 4.768, 0.938], [2.498, 6.479, 4.574], [1.288, 11.721, 11.11], [7.255, 0.57, 5.6], [5.086, 2.458, 0.769], [4.315, 10.758, 0.577], [5.746, 11.764, 12.139], [7.872, 11.733, 6.433], [7.305, 6.569, 1.032], [0.87, 2.597, 9.274]]}}, "run_times": ["melt and quench on a learned NEP in LAMMPS, and an anneal on PET-MAD-S 1.6, 6 runs (98 to 102 atoms): 730 to 1,007 s each on 4 vCPUs (Intel Xeon).", "r²SCAN+rVV10 relaxation in VASP, 6 runs (98 to 102 atoms): 833 to 2,689 s each on 16 vCPUs (AMD EPYC).", "r²SCAN response to a field in VASP, 2 runs (98 to 102 atoms): 4,361 to 5,492 s each on 16 vCPUs (AMD EPYC, Intel Xeon).", "r²SCAN+rVV10 force constants in VASP, 2 runs (98 to 102 atoms): 529 to 730 s each on 16 vCPUs (Intel Xeon).", "r²SCAN+rVV10 elastic constants in VASP, 6 runs (98 to 102 atoms): 1,112 to 2,237 s each on 16 vCPUs (AMD EPYC, Intel Xeon).", "HSE06 levels in VASP, 4 runs (98 to 102 atoms): 227 to 250 s each on 16 vCPUs (AMD EPYC, Intel Xeon).", "r²SCAN optical spectrum in VASP, 4 runs (98 to 102 atoms): 512 to 1,030 s each on 16 vCPUs (AMD EPYC, Intel Xeon).", "r²SCAN response to a field in VASP, with no result, 2 runs: 115 to 117 s each on 16 vCPUs (AMD EPYC)."]}